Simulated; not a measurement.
{"formula": "SrGaGeH", "space_group": "P3m1", "property": "Seebeck coefficient against doping and temperature", "of": {"carriers": "holes"}, "method": {"name": "Boltzmann equation at a constant relaxation time, on HSE06's bands with spin–orbit coupling, as our own script fitted them to its levels and r²SCAN's", "program": "The DFT code and BoltzTraP2 26.3.1", "known_error": "In our tests on 16 doped crystals with gaps under 1 eV in r²SCAN, it missed 66 measured coefficients by 20 μV/K in the median, and nine in ten by under 70."}, "notes": ["BoltzTraP2 interpolated the bands from 514 k-points that symmetry leaves distinct, and misses further points near the edges by about 2 meV.", "Each mass is that of one parabolic band with as many holes and the same conductivity or Seebeck coefficient. Those are of the holes alone, and count the undoped crystal's own among them.", "The values without an axis are for grains of all orientations side by side.", "While one sign of carrier conducts, the coefficient depends on how the relaxation time changes with energy, and not on its length. The second set of values has scattering in proportion to the density of states, which in doped crystals missed measurements by more, nearly always falling short, and sometimes had the wrong sign.", "Doping only moves the Fermi level in the static crystal's bands, which is crude at 10²¹ per cm³. Phonon drag and polarons are left out, and whether the crystal can be so doped or so heated isn't calculated."], "caution": "Some of these results are doubtful; see the notes after them.", "structure": {"cell": {"a": 4.212, "c": 4.993}, "sites": [["Sr", "1a", 0, 0, 0], ["Ga", "1b", "1/3", "2/3", 0.4447], ["Ge", "1c", "2/3", "1/3", 0.562], ["H", "1b", "1/3", "2/3", 0.0981]], "relaxed_in": "r²SCAN", "starting_structure": "a calculated one from the Materials Project"}, "values": {"net_doping_per_cm3": [1e+18, 1e+19, 1e+20, 1e+21], "seebeck_coefficient_microvolt_per_K": {"300 K": [369, 198, 79, 31], "600 K": [502, 311, 154, 62], "900 K": [526, 388, 213, 92]}, "seebeck_coefficient_with_scattering_by_density_of_states_microvolt_per_K": {"300 K": [247, 101, 28, 8], "600 K": [387, 203, 72, 17], "900 K": [447, 276, 116, 28]}, "seebeck_coefficient_by_axis_microvolt_per_K": {"a": {"300 K": [365, 196, 79, 31], "600 K": [501, 310, 154, 62], "900 K": [525, 388, 213, 92]}, "c": {"300 K": [403, 219, 81, 27], "600 K": [516, 322, 154, 55], "900 K": [538, 391, 211, 92]}}, "conductivity_over_relaxation_time_1e18_per_ohm_m_s": {"300 K": [0.099, 0.89, 7.0, 55], "600 K": [0.078, 0.76, 6.7, 54], "900 K": [0.073, 0.68, 6.3, 52]}, "conductivity_over_relaxation_time_by_axis_1e18_per_ohm_m_s": {"a": {"300 K": [0.13, 1.2, 9.1, 73], "600 K": [0.1, 1.0, 8.8, 71], "900 K": [0.096, 0.89, 8.3, 69]}, "c": {"300 K": [0.029, 0.29, 2.7, 20], "600 K": [0.027, 0.27, 2.5, 19], "900 K": [0.026, 0.25, 2.4, 18]}}, "undoped_seebeck_coefficient_microvolt_per_K": {"600 K": -189, "900 K": -171}, "undoped_seebeck_coefficient_with_scattering_by_density_of_states_microvolt_per_K": {"600 K": 372, "900 K": 135}, "undoped_seebeck_coefficient_by_axis_microvolt_per_K": {"a": {"600 K": -200, "900 K": -178}, "c": {"600 K": -100, "900 K": -116}}, "undoped_conductivity_over_relaxation_time_1e18_per_ohm_m_s": {"600 K": 0.00063, "900 K": 0.028}, "undoped_conductivity_over_relaxation_time_by_axis_1e18_per_ohm_m_s": {"a": {"600 K": 0.00085, "900 K": 0.037}, "c": {"600 K": 0.0002, "900 K": 0.0092}}, "undoped_carriers_of_each_sign_per_cm3": {"600 K": 3400000000000000.0, "900 K": 1.6e+17}, "fermi_level_below_the_valence_band_top_eV": {"300 K": [-0.04, 0.03, 0.16, 0.46], "600 K": [-0.15, -0.03, 0.13, 0.44], "900 K": [-0.3, -0.12, 0.09, 0.43]}, "conductivity_mass_in_electron_masses": {"300 K": [0.28, 0.32, 0.4, 0.51], "600 K": [0.36, 0.37, 0.42, 0.52], "900 K": [0.41, 0.42, 0.44, 0.54]}, "seebeck_mass_in_electron_masses": {"300 K": [0.38, 0.44, 0.59, 1.0], "600 K": [0.54, 0.56, 0.68, 1.0], "900 K": [0.67, 0.68, 0.77, 1.1]}, "highest_power_factor_over_relaxation_time_1e10_W_per_m_K2_s": {"300 K": 6.0, "600 K": 21, "900 K": 44}, "doping_at_that_power_factor_per_cm3": {"300 K": 4e+20, "600 K": 6e+20, "900 K": 1e+21}, "seebeck_coefficient_at_that_power_factor_microvolt_per_K": {"300 K": 49, "600 K": 81, "900 K": 92}, "with_a_coefficient_of_at_least_100_microvolt_per_K": {"highest_power_factor_over_relaxation_time_1e10_W_per_m_K2_s": {"300 K": 4.3, "600 K": 20, "900 K": 44}, "doping_at_that_power_factor_per_cm3": {"300 K": 5e+19, "600 K": 3e+20, "900 K": 8e+20}, "seebeck_coefficient_at_that_power_factor_microvolt_per_K": {"300 K": 109, "600 K": 101, "900 K": 101}}, "gap_of_these_bands_eV": 0.97}, "ground_state": {"method": "r²SCAN", "program": "dft", "energy_above_hull_meV_per_atom": 0, "magnetic_order": "none"}, "notes_on_the_results": {"notes": ["The bands are r²SCAN's, corrected by a fit to HSE06's own levels at 87 k-points. Near the edges the fit misses a point that is left out of it by about 8 meV, on average.", "The bands have a gap of 0.97 eV, against a gap of 0.80 eV in r²SCAN with spin–orbit coupling.", "Within 0.3 eV of their top, the valence bands have maxima at A (one valley) and at A (one valley, 0.23 eV lower). Valleys with a barrier of under 15 meV between them count as one.", "The undoped crystal's own electrons and holes change the coefficient by 10 μV/K or more up to 10¹⁸ per cm³ at 900 K, and the second set's often at heavier doping and lower temperature too. Those values hang on the gap, and on giving electrons and holes the same relaxation time.", "The undoped values hang on the gap, and the coefficient above all on the assumption that electrons and holes have the same relaxation time. At 600 and 900 K the two sets disagree even in its sign, so the bands alone don't settle it. At 600 K they hold only for a perfect crystal, since a real one's defects can outnumber so few carriers. At 300 K the gap is too wide for the sums to give them.", "The highest power factor is sought among the dopings of 10¹⁷ to 10²¹ per cm³ that give the coefficient the carriers' own sign, and leave the Fermi level within 0.5 eV of the gap. At 900 K it is still rising at one of those limits. At 300, 600 and 900 K its coefficient is under 100 μV/K in size, so the carriers' own conduction of heat would leave a poor thermoelectric.", "The remaining notes are on the crystal's structure and ground state.", "At its size, the gap in r²SCAN is typically 20 to 40% too narrow, by our tests, and can be under half the real one."]}, "run_times": {"this_property": ["r²SCAN+SOC single point with band energies, 3 runs (4 atoms, 288 k-points): from 19 s (bands at 19 k-points) to 30 s (bands at 62 k-points) on 4 vCPUs (Intel Xeon), summing to 68 s.", "r²SCAN+SOC single point with band energies, 3 runs (4 atoms, 288 k-points): from 13 s (bands at 212 k-points) to 22 s (bands at 159 k-points) on 16 vCPUs (Intel Xeon), summing to 49 s.", "Gaussian-process model of a hybrid's correction to the bands, 4 runs: 2 s each on 4 vCPUs (AMD EPYC), summing to 8 s.", "HSE06+SOC single point with band energies, 3 runs (4 atoms, 5×5×5 k-mesh, light settings): from 75 s (bands at 20 k-points) to 2.3 min (bands at 28 k-points) on 16 vCPUs (Intel Xeon), summing to 5.2 min.", "BoltzTraP2, band interpolation and Boltzmann transport (4 atoms, 10 bands, 514 irreducible k-points): 43 s on 4 vCPUs (AMD EPYC).", "BoltzTraP2, band interpolation and search for valleys (4 atoms, 10 bands, 514 irreducible k-points): 41 s on 4 vCPUs (AMD EPYC).", "Together these used 1.8 vCPU-hours."]}}